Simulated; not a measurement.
{"material": "amorphous Ge₂₆As₁₉Sn₅Te₅₀", "family": "selector and phase-change alloys", "design": {"base": "Te", "second": "Ge", "second_percent": 26, "third": "Sn", "third_percent": 5, "fourth": "As", "fourth_percent": 19}, "nominal_atomic_percent": {"As": 19.0, "Ge": 26.0, "Sn": 5.0, "Te": 50.0}, "method": "One cell of this glass, which learned potentials quenched from the melt and DFT then relaxed. One cell's values scatter about the glass's. The melts were cooled under a load, which was chosen to bring six trial glasses near their measured densities. So fast a quench leaves more disorder than a real glass has, and the composition may really crystallise or unmix. The cells were relaxed in r²SCAN+rVV10 at one k-point, without spin, first by VASP and then more tightly by our DFT code, which moved this cell's atoms by up to 0.05 Å. The density, the neighbours, the spectrum and HSE06's levels are our DFT code's, of the cells as it left them. The moduli, the formation energy and any dielectric constant are VASP's, of the cells as VASP had left them. A cell counts as relaxed if no force is over 0.15 eV/Å. A learned potential proposes how the ions follow a strain or a field, and directions in which it slides are pinned. That can leave one cell's modulus a fifth too high. The moduli are Voigt's averages, an upper bound. Neighbours are counted within 0.4 Å of the sum of their covalent radii but not across four-membered rings, and their means are over the atoms. The mean bond length averages each kind of bond's median. The formation energy is from the elements' crystals and molecules, whose runs had their own cutoff and k-meshes, with no correction. The electrons' responses are plain r²SCAN's. The spectrum is our DFT code's, of independent electrons on a 2×2×2 mesh, with the empty bands raised by HSE06's shift. Tauc's line is fitted where α is 100,000 to 400,000 per cm. The index is at 1550 nm, from that spectrum alone. The index leaves out the defects' absorption, below the Tauc gap or under 0.25 eV in r²SCAN. A nearly gapless cell's index can be a fifth from the others'. In plain r²SCAN this cell's gap is 0.27 eV at Γ, but 0.09 eV on the spectrum's mesh, so a gap at Γ overstates its band gap.", "check_against_measurements": {"summary": "Against measurements on chalcogenide films and glasses, this method's mean error, and its root-mean-square error in a change, were: density 3% low and 4% (32 cases, and 1 with no value); Young's modulus 14% low and 20% (32 cases); index 7% high and 11% (18 cases); dielectric constant κ 4% high and 24% (8 cases, and 2 with no value); Tauc gap 22% low and 29% (27 cases). Over amorphous materials of all sorts, they were 1% high and 2% for 50 bond lengths, and 1% high and 13% for 53 coordination numbers. Between like materials the Tauc gap did no better than predicting no change. There were too few cases to judge dielectric constant κ. No formation energy or thermal conductivity was compared. The check didn't have our DFT code's relaxation, spectra and levels, so the errors with those are untested.", "properties": {"density": {"bar": "met", "least_change_taken_as_resolved": "10%"}, "Young's modulus": {"bar": "missed, with an error in a change of 20%, against a bar of 13% and 44% for predicting no change", "least_change_taken_as_resolved": "22%"}, "refractive index": {"bar": "missed, with an error in a change of 11%, against a bar of 3.5% and 22% for predicting no change", "least_change_taken_as_resolved": "13%"}, "mean bond length": {"bar": "missed, with an error in a change of 2.7% among films, against a bar of 2% and 22% for predicting no change", "least_change_taken_as_resolved": "4%"}, "mean coordination number": {"bar": "missed, with an error in a change of 13% (15% among films), against a bar of 10% and 69% for predicting no change", "least_change_taken_as_resolved": "17%"}}, "failed": {"Tauc gap, between like materials": "an error in a change of 29%, against a bar of 9% and 24% for predicting no change"}}, "atoms_in_the_cell": {"As": 20, "Ge": 27, "Sn": 5, "Te": 52}, "density_g_per_cm3": 5.4, "youngs_modulus_gpa": null, "mean_coordination": 2.827, "mean_bond_length_angstrom": 2.663, "formation_energy_ev_per_atom": 0.047, "refractive_index": 4.337, "tauc_gap_ev": 0.6, "bulk_modulus_gpa": null, "shear_modulus_gpa": null, "hse06_gap_between_levels_at_gamma_ev": 0.448, "failures": ["It gave no response to a field. As VASP had left it, its gap in r²SCAN is under 0.25 eV, which is too narrow for a finite field."], "structure_from_the_learned_potential": {"cubic_cell_side_angstrom": 14.786, "positions_angstrom": {"As": [[11.017, 3.324, 7.412], [2.124, 8.728, 7.352], [1.12, 3.872, 8.825], [12.781, 1.644, 7.839], [2.642, 5.935, 1.639], [14.362, 3.091, 6.543], [6.558, 7.945, 10.623], [0.898, 10.028, 11.348], [12.191, 7.532, 14.144], [7.948, 7.13, 14.781], [5.711, 12.265, 13.016], [6.071, 2.105, 4.164], [10.366, 6.578, 2.924], [14.749, 2.516, 4.114], [4.996, 4.785, 13.4], [4.4, 1.371, 12.348], [1.23, 7.944, 1.302], [12.317, 8.082, 3.412], [12.719, 4.944, 6.436], [13.442, 5.196, 1.201]], "Ge": [[2.094, 1.858, 11.648], [4.292, 7.501, 8.215], [0.984, 2.14, 1.018], [4.688, 13.874, 11.387], [5.531, 3.298, 0.578], [7.039, 9.709, 7.038], [7.683, 1.411, 9.622], [8.637, 13.293, 12.567], [12.222, 0.042, 6.056], [11.01, 9.132, 12.679], [3.465, 2.173, 1.547], [14.122, 12.812, 8.911], [14.114, 0.166, 4.417], [9.167, 3.213, 1.815], [10.307, 6.365, 0.421], [0.977, 12.29, 6.915], [5.84, 13.739, 0.199], [1.926, 12.989, 13.343], [9.637, 10.259, 4.996], [2.495, 7.751, 5.158], [5.837, 9.175, 4.765], [10.621, 14.271, 9.513], [13.01, 3.228, 2.586], [8.084, 0.894, 6.824], [8.863, 8.605, 8.353], [2.292, 9.143, 3.119], [14.343, 6.858, 2.746]], "Sn": [[13.178, 6.435, 10.557], [3.601, 12.665, 3.919], [4.485, 2.052, 7.826], [9.478, 11.02, 1.165], [12.062, 11.627, 11.969]], "Te": [[5.577, 2.923, 10.579], [13.649, 10.268, 9.632], [4.032, 7.267, 10.893], [8.599, 0.647, 2.055], [1.625, 14.542, 5.659], [14.059, 11.248, 5.171], [0.995, 11.392, 2.916], [12.262, 1.378, 0.938], [10.017, 0.704, 4.801], [7.386, 6.349, 8.664], [0.401, 1.018, 13.415], [5.502, 10.008, 9.131], [4.865, 6.723, 4.732], [1.857, 4.414, 11.386], [1.599, 1.204, 9.182], [13.82, 14.005, 2.007], [2.393, 12.909, 10.623], [8.066, 8.925, 3.344], [6.243, 13.934, 9.328], [0.516, 7.499, 12.032], [4.613, 10.101, 2.446], [3.18, 4.749, 7.456], [3.664, 10.841, 13.833], [14.673, 11.163, 13.514], [3.501, 14.306, 1.248], [10.581, 7.483, 10.715], [7.439, 5.484, 12.77], [12.307, 9.441, 1.182], [10.804, 8.483, 6.536], [11.973, 12.514, 7.267], [9.545, 11.898, 10.405], [0.851, 5.779, 4.744], [7.061, 4.749, 2.203], [3.552, 2.906, 4.047], [12.895, 14.288, 10.956], [14.034, 6.694, 7.921], [3.303, 11.0, 6.671], [7.08, 1.298, 14.429], [11.106, 11.799, 3.532], [5.889, 14.615, 5.469], [8.479, 9.403, 13.423], [10.458, 3.975, 9.849], [0.912, 4.65, 14.754], [9.423, 0.916, 11.649], [7.001, 3.362, 6.322], [8.172, 11.928, 6.34], [12.958, 3.711, 11.123], [7.138, 12.617, 2.107], [10.802, 13.054, 14.242], [4.327, 6.955, 14.717], [10.769, 4.071, 3.806], [10.445, 3.847, 14.404]]}}, "structure_relaxed_by_dft": {"cubic_cell_side_angstrom": 14.868, "positions_angstrom": {"As": [[11.015, 3.407, 7.492], [2.254, 8.557, 7.511], [1.097, 3.985, 8.889], [12.757, 1.687, 7.896], [2.864, 6.077, 1.628], [14.366, 3.139, 6.668], [6.999, 7.792, 10.546], [0.621, 10.309, 11.235], [12.223, 7.571, 14.112], [7.988, 7.12, 14.797], [5.661, 12.397, 13.103], [6.079, 2.079, 4.201], [10.467, 6.655, 2.862], [0.153, 2.389, 4.394], [4.874, 5.4, 12.93], [4.427, 1.539, 12.491], [1.273, 7.975, 1.333], [12.48, 8.043, 3.31], [12.737, 4.981, 6.423], [13.7, 5.056, 1.034]], "Ge": [[2.104, 2.057, 11.787], [4.413, 7.076, 7.936], [1.278, 2.338, 0.835], [4.687, 14.112, 11.535], [5.414, 3.453, 0.374], [7.111, 9.663, 7.128], [7.806, 1.592, 9.813], [8.488, 13.486, 12.662], [12.2, 0.068, 6.103], [10.94, 9.162, 12.704], [3.625, 1.997, 1.634], [13.901, 12.987, 8.869], [14.24, 0.075, 4.627], [9.205, 3.335, 1.876], [10.373, 6.393, 0.363], [1.166, 12.078, 7.293], [5.755, 13.736, 0.326], [1.872, 13.084, 13.379], [9.647, 10.365, 4.96], [2.387, 7.727, 5.235], [5.808, 9.316, 4.856], [10.539, 14.476, 9.589], [14.078, 2.893, 2.161], [8.186, 0.711, 6.802], [9.093, 8.568, 8.221], [2.28, 9.146, 3.205], [14.456, 6.747, 2.649]], "Sn": [[13.289, 6.566, 10.531], [3.499, 12.613, 4.071], [4.616, 1.793, 7.889], [9.458, 11.033, 1.25], [11.865, 11.745, 12.14]], "Te": [[5.575, 3.006, 10.665], [13.322, 10.452, 9.695], [4.467, 7.235, 10.952], [8.629, 0.772, 2.076], [1.612, 14.383, 5.914], [14.282, 11.047, 5.519], [0.833, 11.318, 3.167], [12.389, 1.177, 1.196], [10.096, 0.943, 4.813], [7.683, 6.257, 8.459], [0.304, 1.249, 13.519], [5.741, 9.902, 9.363], [4.855, 6.821, 4.858], [1.868, 4.619, 11.391], [1.56, 1.297, 9.359], [14.139, 14.102, 2.127], [2.416, 13.235, 10.618], [8.067, 8.864, 3.486], [6.314, 14.199, 9.504], [0.566, 7.776, 11.876], [4.57, 10.122, 2.492], [3.172, 4.584, 7.399], [3.533, 10.921, 13.573], [14.591, 11.334, 13.481], [3.366, 14.199, 1.35], [10.647, 7.588, 10.632], [7.53, 5.313, 12.945], [12.418, 9.429, 1.112], [11.015, 8.677, 6.452], [11.63, 12.746, 7.389], [9.448, 12.103, 10.472], [0.841, 5.686, 4.675], [6.997, 4.708, 2.211], [3.507, 2.756, 4.129], [12.821, 14.316, 11.054], [13.991, 6.835, 7.844], [3.528, 10.741, 6.627], [6.921, 1.278, 14.667], [11.157, 11.884, 3.546], [5.878, 14.649, 5.507], [8.403, 9.362, 13.434], [10.594, 3.975, 9.995], [1.245, 4.851, 14.745], [9.377, 1.043, 11.915], [6.992, 3.201, 6.433], [8.111, 11.939, 6.383], [13.123, 3.851, 11.208], [7.102, 12.626, 2.196], [10.608, 13.2, 14.378], [4.354, 7.294, 14.687], [10.923, 4.181, 3.692], [10.506, 3.86, 14.524]]}}, "structure_as_vasp_had_left_it": {"cubic_cell_side_angstrom": 14.881, "positions_angstrom": {"As": [[11.029, 3.415, 7.503], [2.25, 8.555, 7.507], [1.09, 3.99, 8.89], [12.773, 1.69, 7.912], [2.872, 6.079, 1.61], [14.383, 3.141, 6.678], [7.011, 7.817, 10.544], [0.626, 10.332, 11.288], [12.219, 7.547, 14.132], [7.978, 7.106, 14.824], [5.674, 12.41, 13.107], [6.076, 2.074, 4.2], [10.47, 6.654, 2.886], [0.163, 2.385, 4.402], [4.875, 5.412, 12.9], [4.441, 1.554, 12.499], [1.272, 7.976, 1.325], [12.495, 8.037, 3.321], [12.755, 4.988, 6.429], [13.71, 5.053, 1.03]], "Ge": [[2.114, 2.071, 11.795], [4.418, 7.07, 7.928], [1.28, 2.325, 0.832], [4.691, 14.134, 11.546], [5.426, 3.441, 0.359], [7.13, 9.699, 7.135], [7.809, 1.598, 9.798], [8.481, 13.5, 12.652], [12.223, 0.063, 6.117], [10.949, 9.164, 12.728], [3.633, 1.992, 1.626], [13.937, 13.011, 8.9], [14.263, 0.065, 4.634], [9.202, 3.32, 1.913], [10.366, 6.377, 0.384], [1.168, 12.083, 7.295], [5.767, 13.743, 0.323], [1.882, 13.111, 13.408], [9.673, 10.383, 4.95], [2.395, 7.725, 5.23], [5.825, 9.33, 4.856], [10.548, 14.487, 9.594], [14.096, 2.886, 2.163], [8.169, 0.718, 6.826], [9.114, 8.594, 8.225], [2.285, 9.147, 3.2], [14.472, 6.741, 2.649]], "Sn": [[13.301, 6.592, 10.535], [3.499, 12.611, 4.077], [4.605, 1.795, 7.896], [9.473, 11.037, 1.243], [11.874, 11.758, 12.16]], "Te": [[5.575, 3.022, 10.658], [13.348, 10.471, 9.726], [4.475, 7.269, 10.948], [8.633, 0.753, 2.125], [1.629, 14.396, 5.922], [14.287, 11.079, 5.509], [0.834, 11.321, 3.151], [12.396, 1.171, 1.207], [10.103, 0.946, 4.844], [7.682, 6.285, 8.446], [0.309, 1.242, 13.519], [5.764, 9.947, 9.377], [4.874, 6.825, 4.865], [1.859, 4.637, 11.398], [1.567, 1.297, 9.368], [14.167, 14.114, 2.128], [2.411, 13.259, 10.633], [8.088, 8.878, 3.474], [6.31, 14.213, 9.504], [0.542, 7.792, 11.93], [4.577, 10.128, 2.485], [3.172, 4.581, 7.397], [3.538, 10.931, 13.573], [14.595, 11.372, 13.525], [3.376, 14.202, 1.352], [10.651, 7.598, 10.641], [7.538, 5.318, 12.947], [12.418, 9.416, 1.113], [11.037, 8.692, 6.45], [11.667, 12.748, 7.404], [9.462, 12.106, 10.474], [0.846, 5.679, 4.678], [6.991, 4.701, 2.223], [3.502, 2.758, 4.121], [12.822, 14.34, 11.078], [14.018, 6.852, 7.847], [3.531, 10.744, 6.626], [6.951, 1.266, 14.697], [11.185, 11.905, 3.535], [5.858, 14.659, 5.517], [8.407, 9.361, 13.469], [10.605, 3.986, 10.008], [1.241, 4.845, 14.752], [9.375, 1.05, 11.908], [6.983, 3.213, 6.431], [8.132, 11.97, 6.359], [13.143, 3.875, 11.217], [7.106, 12.615, 2.195], [10.593, 13.225, 14.385], [4.327, 7.309, 14.657], [10.905, 4.178, 3.74], [10.503, 3.833, 14.571]]}}, "notes_on_the_results": {"why_null": "Values of youngs_modulus_gpa, bulk_modulus_gpa and shear_modulus_gpa that aren't known to be sound are left out."}, "run_times": ["melt and quench on a learned NEP in LAMMPS, and an anneal on PET-MAD-S 1.6, 6 runs (96 to 104 atoms): 677 to 746 s each on 4 vCPUs (Intel Xeon).", "r²SCAN+rVV10 relaxation in our DFT code, 6 runs (96 to 104 atoms): 79 to 201 s each on 8 vCPUs (AMD EPYC, Intel Xeon).", "r²SCAN optical spectrum and HSE06 levels in our DFT code, 6 runs (96 to 104 atoms): 125 to 253 s each on 16 vCPUs (AMD EPYC, Intel Xeon)."]}